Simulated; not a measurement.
{"material": "5 layers of MoS₂, stacked as AbA BcB AbA CaC AcA", "series": ["5 layers of MoS₂: the stacking changes"], "method": "Plane-wave PAW DFT in VASP, with static nuclei and a dipole correction, for a free-standing stack. It's relaxed in r²SCAN+rVV10 at 380 eV and 12×12 k-points, and again in each of rev-vdW-DF2, optB86b-vdW and LDA, on that method's own lattice. The lattice is the lone layer's. HSE06-D3(BJ) gives single points on the r²SCAN+rVV10 structures, at 350 eV and 6×6 k-points. Levels are generalised Kohn–Sham ones, on the mesh and the lines of symmetry, or for HSE06 on its mesh and at the main method's edges and valleys. Spin–orbit coupling is left out unless it's named, and starts with spin were tried in r²SCAN+rVV10. Each layer's type of structure is assumed, and it may never have been made in that form. The stacking is chosen, and keeps its threefold symmetry. It needn't be the lowest. The FFT grids are set by hand, so that compared runs share them, and VASP warns wherever one is under its accurate size.", "definitions": "A stacking's letters are its planes' sites from the bottom, with capitals for the anions and a space between layers. Two layers are parallel if the sites run the same way from the first plane of each to its second. The binding energy is against the layers alone on the same lattice, per area of one interface, and a spacing is between the facing planes of atoms. The potential's step is the electrostatic potential in the vacuum above less that below, and so is positive where the dipole points up. An electron's vacuum level is that much higher below than above. The polarisation is the dipole per area, which is ε₀ times the step. The moved electrons are those that cross the middle of a gap as the layers are put together.", "known_errors": ["Against measurements, r²SCAN+rVV10's mean absolute error, as a share of their mean, is 16% for the steps of BN's and four dichalcogenides' parallel stacks of 2 to 6 layers (chiefly Wang et al., arXiv:2108.07659, and Cao et al., arXiv:2407.20303; 14 values, mostly too low; 18% in changes between like cases, with 13 of 16 the right way; mark met); 0.3% for hexagonal layers' lattice constants, against their bulk crystals' (11 values, mostly too high; 2.2% in changes between like cases, with 53 of 53 the right way; mark met); 1.6% for the distances between layers' middles, against their bulk crystals' (13 values, mostly too high; 3.4% in changes between like cases, with 67 of 67 the right way; mark met). The marks are our own, and were set beforehand.", "r²SCAN+rVV10's steps are 10% off measured ones in bilayers and 20% in thicker stacks, for BN and dichalcogenides. It puts MoS₂'s above those of WS₂, MoSe₂ and WSe₂, where the one study of all four puts it lowest.", "The LDA has no long-range dispersion. Its binding energies in an early sample of bilayers differ from r²SCAN+rVV10's by 34% (144 cases, mostly below, and 50% at worst).", "Band edges and gaps weren't checked against measurements. These methods' gaps, HSE06's included, are usually under a free layer's quasiparticle gap."], "layers": [{"layer": "MoS₂", "structure": "trigonal prismatic (H)", "r²SCAN+rVV10": {"own_lattice_constant_A": 3.171, "strain_percent": 0.0, "size_of_its_own_step_V": 0.0}}], "each_layer_against_the_one_below": ["parallel", "parallel", "parallel", "antiparallel"], "lattice_constant_A": {"r²SCAN+rVV10": 3.171, "rev-vdW-DF2": 3.163, "optB86b-vdW": 3.161, "LDA": 3.12}, "binding_energy_meV_per_A2": {"r²SCAN+rVV10": 22.19, "LDA": 12.66}, "spacings_from_the_bottom_A": {"r²SCAN+rVV10": [3.099, 3.091, 3.091, 3.119], "rev-vdW-DF2": [3.018, 3.016, 3.017, 3.042], "optB86b-vdW": [3.036, 3.035, 3.036, 3.06], "LDA": [2.893, 2.896, 2.898, 2.926]}, "potential's_step_mV": {"r²SCAN+rVV10": 57.5, "rev-vdW-DF2": 63.0, "optB86b-vdW": 59.3, "LDA": 81.9, "HSE06-D3(BJ)": 52.8}, "methods_agree_on_its_sign": "yes", "polarisation_pC_per_m": {"r²SCAN+rVV10": 0.509, "rev-vdW-DF2": 0.558, "optB86b-vdW": 0.525, "LDA": 0.725, "HSE06-D3(BJ)": 0.468}, "rise_of_the_mean_potential_at_the_atoms_from_each_layer_to_the_next_mV": {"r²SCAN+rVV10": [-45.9, 55.6, 55.2, -7.6], "rev-vdW-DF2": [-51.2, 61.5, 61.5, -9.0], "rev-vdW-DF2 with spin–orbit coupling": [-51.0, 61.4, 61.5, -9.0], "optB86b-vdW": [-48.6, 57.8, 57.9, -7.9], "LDA": [-65.9, 80.3, 80.6, -13.6], "HSE06": [-42.4, 51.0, 50.6, -6.7]}, "electrons_moved_up_across_each_gap_1e12_per_cm2": {"r²SCAN+rVV10": [1.7, -1.79, -1.77, 0.1]}, "gap_eV": {"r²SCAN+rVV10": 1.062, "rev-vdW-DF2": 0.906, "rev-vdW-DF2 with spin–orbit coupling": 0.887, "optB86b-vdW": 0.943, "LDA": 0.753, "HSE06": 1.475}, "valence_and_conduction_edges_against_the_vacuum_above_eV": {"r²SCAN+rVV10": [-5.449, -4.387], "rev-vdW-DF2": [-5.451, -4.545], "rev-vdW-DF2 with spin–orbit coupling": [-5.448, -4.561], "optB86b-vdW": [-5.429, -4.486], "LDA": [-5.312, -4.559], "HSE06": [-5.693, -4.218]}, "their_places": {"r²SCAN+rVV10": ["Γ, with 10%, 42%, 35%, 12% and 1% on the layers from the bottom", "K, with 0%, 0%, 0%, 100% and 0% on the layers from the bottom"], "rev-vdW-DF2 with spin–orbit coupling": ["Γ, with 11%, 44%, 34%, 10% and 1% on the layers from the bottom", "0.53 of the way from Γ to K, with 3%, 8%, 24%, 46% and 19% on the layers from the bottom"], "HSE06": ["Γ, with 10%, 40%, 36%, 13% and 2% on the layers from the bottom", "K, with 0%, 0%, 0%, 100% and 0% on the layers from the bottom"]}, "r²SCAN+rVV10_structure": {"cell_A": [[2.7463, -1.5856, 0.0], [2.7463, 1.5856, 0.0], [0.0, 0.0, 43.0]], "fractional_positions": {"S": "0.0000 0.0000 0.1747; 0.0000 0.0000 0.2472; 0.3333 0.3333 0.3193; 0.3333 0.3333 0.3918; 0.0000 0.0000 0.4637; 0.0000 0.0000 0.5361; 0.6667 0.6667 0.6080; 0.6667 0.6667 0.6805; 0.0000 0.0000 0.7531; 0.0000 0.0000 0.8256", "Mo": "0.3333 0.3333 0.2110; 0.6667 0.6667 0.3555; 0.3333 0.3333 0.4999; 0.0000 0.0000 0.6443; 0.6667 0.6667 0.7893"}}, "run_times": ["r²SCAN+rVV10 relaxation in VASP, 3 runs (3 atoms): 91 to 119 s each on 8 vCPUs (AMD EPYC).", "r²SCAN+rVV10 relaxation in VASP (15 atoms): 878 s on 16 vCPUs (AMD EPYC).", "r²SCAN+rVV10 single point and bands in VASP (15 atoms): 322 s on 32 vCPUs (Intel Xeon).", "rev-vdW-DF2 relaxation in VASP, 3 runs (3 to 15 atoms): 71 to 677 s each on 8 vCPUs (AMD EPYC, Intel Xeon).", "rev-vdW-DF2 single point and bands in VASP (15 atoms): 218 s on 16 vCPUs (AMD EPYC).", "rev-vdW-DF2 single point and bands with spin–orbit coupling in VASP (15 atoms): 818 s on 32 vCPUs (AMD EPYC).", "optB86b-vdW relaxation in VASP, 3 runs (3 to 15 atoms): 59 to 891 s each on 8 vCPUs (AMD EPYC, Intel Xeon).", "optB86b-vdW single point and bands in VASP (15 atoms): 309 s on 16 vCPUs (AMD EPYC).", "LDA relaxation in VASP, 3 runs (3 to 15 atoms): 29 to 1,239 s each on 8 vCPUs (AMD EPYC).", "LDA single point and bands in VASP (15 atoms): 202 s on 16 vCPUs (AMD EPYC).", "r²SCAN+rVV10 single points with spin in VASP (15 atoms): 750 s on 16 vCPUs (AMD EPYC).", "r²SCAN+rVV10 single points of the layers, together and alone, in VASP (15 atoms): 744 s on 16 vCPUs (AMD EPYC).", "HSE06-D3(BJ) single point in VASP (15 atoms): 1,080 s on 32 vCPUs (AMD EPYC)."]}